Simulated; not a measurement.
{"formula": "Ge3Sb4O12", "space_group": "I-43d", "property": "band gap", "method": {"name": "HSE06, without phonons or spin–orbit coupling, but for the values that name the coupling", "program": "dft"}, "notes": ["HSE06's band edges were sought on its k-mesh, at points where the ground state's bands lie at or near their edges, and where its own levels pointed to a narrower gap. So a place that symmetry doesn't fix is usually taken from those bands, and is only rough.", "The change that spin–orbit coupling makes to the gap is from HSE06 made self-consistent with it.", "Coordinates of k are in the reciprocal axes of the conventional cell."], "structure": {"cell": {"a": 10.553}, "sites": [["Ge", "12a", 0.375, 0, 0.25], ["Sb", "16c", 0.0979, 0.0979, 0.0979], ["O", "48e", 0.0337, 0.1189, 0.6786]], "relaxed_in": "r²SCAN", "starting_structure": "a calculated one from the Materials Project"}, "values": {"band_gap_eV": 4.8, "gap_type": "indirect, but nearly direct", "valence_top_at": "H", "conduction_bottom_at": "near k = (0.73, 0.07, 0)", "least_direct_gap_eV": 4.83, "least_direct_gap_at": "near k = (0.8, 0, 0)", "band_gap_with_spin_orbit_eV": 4.77, "least_direct_gap_with_spin_orbit_eV": 4.79}, "ground_state": {"method": "r²SCAN", "program": "dft", "energy_above_hull_meV_per_atom": 8, "band_gap_eV": 4.01, "band_gap_with_spin_orbit_eV": 3.98, "magnetic_order": "none"}, "notes_on_the_results": {"notes": ["At their nearest, the two edges' k-points lie 0.16 Å⁻¹ apart."], "on_the_method": {"known_error": "In our tests on crystals other than halides to which it gave 4 to 6 eV, HSE06 missed 14 measured band gaps by 0.4 eV on average, nearly always too narrow, and 28 edges of absorption by as much, either way."}}, "run_times": {"this_property": ["HSE06 single point with band energies, 2 runs (38 atoms, 2×2×2 k-mesh): 60 s (bands at 3 k-points) and 60 s (bands at 2 k-points) on 16 vCPUs (AMD EPYC).", "HSE06+SOC single point with band energies (38 atoms, 2×2×2 k-mesh, bands at 2 k-points): 17 min on 8 vCPUs (AMD EPYC).", "Together these used 2.8 vCPU-hours."]}}